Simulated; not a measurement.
{"formula": "K3RuH7", "space_group": "Fmm2", "property": "relaxed structure and formation energy", "method": {"name": "r²SCAN", "program": "dft", "known_error": "On compounds other than oxides and halides in our tests, it missed measured formation enthalpies by 0.06 eV per atom and volumes by 1.6% on average. Its competing phases and elements may have used any of our builds. Put on one zero, their energies agreed within 0.13 meV per atom in nine of ten, but about one magnetic run in fifty ended in another state."}, "notes": ["A learned potential took the relaxation's first steps, and DFT finished it. No distortion of lower symmetry was looked for, except any that an order of spins or orbitals brings, so the crystal may be unstable against one.", "The hull is built from a list of measured and predicted phases of these elements, in the same method. Most of those were relaxed by a learned potential and then loosely by DFT, which in a few left the potential's cell as it was.", "In our tests the cohesive energies of 22 transition metals missed by 0.4 eV per atom on average, and a compound carries its elements' errors in proportion.", "The formation energy leaves out zero-point energy, which matters with so much hydrogen.", "A label such as K1 counts that element's sites, in the structure's order.", "The formation energy is relative to bcc K, hcp Ru and H₂ molecules.", "The gap in r²SCAN is typically 20 to 30% too narrow, by our tests."], "structure": {"cell": {"a": 8.333, "b": 8.812, "c": 8.164}, "sites": [["K", "4a", 0, 0, 0], ["K", "8b", 0.25, 0.25, 0.2373], ["Ru", "4a", 0, 0, 0.4822], ["H", "4a", 0, 0, 0.6872], ["H", "8c", 0, 0.1955, 0.4827], ["H", "8d", 0.1111, 0, 0.3171], ["H", "8d", 0.1918, 0, 0.5375]], "relaxed_in": "r²SCAN", "before_relaxation": {"source": "a calculated one from the Alexandria database", "space_group": "Fmm2", "cell": {"a": 8.306, "b": 8.812, "c": 8.151}, "sites": [["K", "4a", 0, 0, 0], ["K", "8b", 0.25, 0.25, 0.2386], ["Ru", "4a", 0, 0, 0.484], ["H", "4a", 0, 0, 0.6902], ["H", "8c", 0, 0.1966, 0.4844], ["H", "8d", 0.1128, 0, 0.3173], ["H", "8d", 0.1935, 0, 0.5402]]}}, "values": {"formation_energy_eV_per_atom": -0.336, "energy_above_hull_meV_per_atom": 7, "cohesive_energy_eV_per_atom": 2.63, "band_gap_eV": 3.04, "gap_is_direct": false, "least_direct_gap_eV": 3.06, "density_g_per_cm3": 2.5, "volume_Å3_per_atom": 13.62, "magnetic_order": "none", "dimensions_of_bonding": 3, "is_polar": true, "nearest_neighbours_Å": {"Ru–H": 1.64, "K–H": 2.55}, "neighbours": {"K1": "7 H at 2.55 to 2.75 Å", "K2": "10 H at 2.57 to 3.06 Å", "Ru": "7 H at 1.64 to 1.72 Å [RuH₇ pentagonal bipyramid]", "H1": "1 Ru at 1.67 Å and 5 K (1 at 2.55 and 4 at 3.06 Å)", "H2": "1 Ru at 1.72 Å and 5 K (1 at 2.69, 2 at 2.93 and 2 at 2.98 Å)", "H3 and H4": "1 Ru at 1.64 to 1.66 Å and 3 K at 2.57 to 2.78 Å"}, "shortest_distances_of_other_pairs_Å": {"K–K": 3.6, "K–Ru": 3.63}, "lowest_mixture_of_other_formulas": [{"formula": "K4RuH6", "space_group": "R-3c", "share_of_atoms": 0.75, "formation_energy_eV_per_atom": -0.287, "structure_is_by_analogy": true}, {"formula": "H2", "share_of_atoms": 0.227}, {"formula": "Ru", "share_of_atoms": 0.023}], "energy_above_that_mixture_meV_per_atom": -121}, "notes_on_the_results": {"notes": ["The crystal lies 7 meV per atom above another structure of this formula, one built by analogy with a form of Na₃RuH₇, in space group P4_2/mnm. That structure has a formation energy of −0.343 eV per atom and 15.1 Å³ per atom, and is listed with 44 atoms in its primitive cell. On its own mesh of k-points, that structure's gap is 2.8 eV in r²SCAN.", "The relaxed crystal is itself among the listed phases, one from Alexandria.", "No moments survive from a start with parallel spins.", "The band gap is indirect, from the zone-boundary point k = (0, 0, 1) to the zone-boundary point k = (0, 1, 0). The least direct gap lies at the zone-boundary point k = (0, 1, 0). Here k is in the reciprocal axes of the conventional cell."]}, "run_times": {"relaxation_and_ground_state": ["The learned potential PET-MAD, first guess at the structure, which DFT may not use (11 atoms): 17 s on 4 vCPUs (Intel Xeon).", "r²SCAN single point, 2 runs (11 atoms): 6 s (4×4×4 k-mesh, spin-polarised) and 9 s (245 k-points) on 4 vCPUs (AMD EPYC).", "r²SCAN relaxation (11 atoms, 4×4×4 k-mesh, 5 steps): 6 s on 4 vCPUs (AMD EPYC).", "r²SCAN single point with band energies, 3 runs (11 atoms, 4×4×4 k-mesh): from 4 s (bands at 10 k-points) to 17 s (bands at 89 k-points) on 4 vCPUs (AMD EPYC), summing to 27 s.", "Together these used 4.3 vCPU-minutes."]}}